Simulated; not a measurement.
{"material": "amorphous Si₂N₂O", "defect": "P in place of O", "method": "These results are calculated by density functional theory, in the hybrid HSE06 unless a key names another functional. The film is modelled by 6 periodic cells, with no surface, which were chosen from 32 for a low energy, a wide gap and few dangling bonds. First the learned potential PET-MAD-S 1.6 quenched 1 from the melt at about 60 K/ps, with springs to keep hot anions from pairing; learned NEP potentials quenched 5 from the melt at about 4 K/ps and a chosen density, with springs against gas molecules, and the learned PET-MAD-S 1.6 annealed those. r²SCAN then aged each by keeping whichever of over 100 local disturbances lowered it, and r²SCAN+rVV10 relaxed it to zero stress. Plain r²SCAN then relaxed its atoms once more. Each site is a random O atom of a cell. The film only relaxes about the defect, and isn't melted or annealed with it, so an impurity that was there during growth may be bonded otherwise. Our plane-wave PAW DFT code relaxed each charge at fixed volume and spin, first in r²SCAN (500 eV) from distorted starts and from the neighbouring charges' structures, and then in HSE06 (450 eV) from the best of those, at the k-point (¼, ¼, ¼), with Γ too for the band edges. Spin–orbit coupling and zero-point motion are left out. Charged cells have Kumagai and Oba's correction, and vertical levels that of Gake et al., both in our own code, with the film's dielectric constants from perturbation theory in r²SCAN, at Γ in one to three of its cells.", "known_error": "In our tests, mostly on vacancies, H and main-group guests in oxides and nitrides, a site's thermodynamic level in HSE06 moved by 0.05 eV in VASP at the same structures (root mean square), by 0.2 in a cell four times as large, and by 0.2 with 60% more starts, which moved a mean of six sites by 0.1. Most hardly moved, and a few by 1 eV or more. Those starts moved HSE06's vertical levels by 0.4 eV, and formation energies in both HSE06 and r²SCAN by 0.2, apart from two sites in Si₃N₄. Where we compared them, HSE06's gaps of such cells lay from about 1.5 eV under measured ones (SiO₂ and AlN) to about 1 over (Nb₂O₅), so whether a level near an edge is in a real film's gap isn't settled.", "check_against_measurements": "We found no measured level of an identified defect in an amorphous nitride. In HSE06, eleven vertical levels in amorphous oxides were 0.9 eV from measured absorption, photoemission and detrapping energies (root mean square), which misses our bar of 0.6, though an absorption also has the attraction that these leave out. The error in a change was 1.2 eV, against 2.1 for predicting none. HSE06's thermodynamic levels in two silicate glasses failed against redox potentials in melts: under 80% of pairs were in order, and changes were worse than predicting none. A melt compensates each charge and these cells don't, and the errors follow the defect's charge, by about 1 eV for each unit.", "definitions": "A level is the Fermi level at which two relaxed charges are equal in energy, whatever barrier lies between them. A vertical level keeps the atoms of its first charge, and has no attraction between electron and hole. Each method's edges are its own highest filled and lowest empty levels of the same cell with nothing added. They can be tail states, and they and the film's own traps can lie on the miscoordinated atoms that a fast quench leaves. U is the level at which a charge gains an electron less that at which it loses one. It is given only at sites where every carrier is on or beside the defect, so its mean needn't be the difference of the mean levels. A carrier counts as spread if under about half of it lies in a sphere of 15 atoms' volume. So small a cell can't hold a shallow, hydrogen-like state. A state with no unpaired electron is spin-restricted. Each method has its own state of each charge, which is the lowest that it found, except that one with a spread carrier has to be 0.7 eV lower to count, and one with a carrier trapped elsewhere 0.5 eV. Charges that weren't tried can be lower, as the film itself can trap further carriers. A bond is any contact within 0.45 Å of the covalent radii's sum that no third atom bridges at over 80°. Formation energies have the Fermi level at the method's own valence edge, and exchange atoms with black P and O₂ molecules. They leave out what the glass itself gained, where undoing the defect shows a gain. An atom's spin or share is that in its Voronoi cell.", "charges_tried": ["+1", "0", "−1"], "site": "4 of 6", "place_angstrom": [2.31, 8.95, 9.78], "bonds_of_the_O_that_was_there_in_r2scan": "Si at 1.65, Si at 1.67 Å", "the_host_cells_atoms_by_number_of_bonds_in_r2scan": {"N": {"2": 1, "3": 42, "4": 1}, "O": {"2": 21, "3": 1}, "Si": {"4": 43, "5": 1}}, "structure_before_relaxing_made_from_the_r2scan_host": {"lattice_angstrom": [[10.914, -0.054, 0.13], [-0.053, 10.966, 0.241], [0.13, 0.241, 10.804]], "positions_angstrom": {"N1": [7.07, 7.89, 7.65], "N2": [8.35, 8.56, 3.06], "N3": [9.15, 5.31, 3.82], "N4": [4.66, 2.95, 1.29], "N5": [0.16, 7.31, 9.92], "N6": [0.18, 7.77, 3.77], "N7": [9.4, 1.36, 2.13], "N8": [4.72, 7.59, 9.45], "N9": [7.15, 4.11, 5.3], "N10": [1.96, 6.48, 0.44], "N11": [10.13, 6.5, 1.86], "N12": [2.48, 6.41, 8.42], "N13": [0.32, 10.53, 9.38], "N14": [7.04, 9.57, 5.29], "N15": [10.69, 0.41, 7.08], "N16": [4.58, 2.88, 9.33], "N17": [0.65, 8.8, 1.21], "N18": [1.11, 5.06, 3.79], "N19": [4.57, 0.67, 7.57], "N20": [6.7, 1.43, 5.86], "N21": [6.26, 9.37, 9.93], "N22": [10.74, 10.15, 3.73], "N23": [9.74, 8.45, 8.15], "N24": [2.72, 9.41, 2.91], "N25": [6.81, 4.29, 10.28], "N26": [9.08, 0.67, 4.9], "N27": [0.22, 2.04, 4.36], "N28": [8.83, 8.58, 10.92], "N29": [4.14, 2.86, 6.56], "N30": [2.09, 1.67, 8.58], "N31": [4.63, 4.91, 4.65], "N32": [6.81, 4.12, 2.55], "N33": [9.22, 5.74, 6.67], "N34": [9.28, 2.9, 6.58], "N35": [4.42, 7.42, 1.33], "N36": [1.86, 0.17, 0.3], "N37": [9.03, 4.03, 0.93], "N38": [4.16, 11.0, 5.42], "N39": [3.83, 0.69, 2.48], "N40": [4.1, 5.25, 10.42], "N41": [7.07, 0.14, 3.15], "N42": [5.15, 9.08, 3.41], "N43": [2.75, 3.19, 3.56], "N44": [4.99, 5.14, 7.8], "O45": [4.12, 9.87, 0.55], "O46": [9.26, 8.27, 5.68], "O47": [2.71, 5.19, 6.16], "O48": [7.08, 1.91, 0.96], "O49": [8.5, 10.62, 9.13], "O50": [2.2, 10.32, 7.25], "O51": [0.53, 4.55, 7.42], "O52": [0.39, 3.21, 2.02], "O53": [0.66, 7.03, 6.59], "O54": [3.16, 6.91, 3.8], "O55": [2.4, 3.08, 10.89], "O56": [7.64, 10.5, 0.95], "O57": [7.62, 6.35, 1.67], "O58": [9.33, 3.99, 8.99], "O59": [6.92, 3.19, 7.84], "O60": [5.27, 2.46, 3.88], "O61": [7.24, 6.82, 5.12], "O62": [8.61, 6.26, 9.69], "O63": [4.64, 9.01, 7.33], "O64": [10.91, 2.27, 10.65], "O65": [3.49, 5.1, 2.18], "Si66": [10.14, 1.57, 5.9], "Si67": [4.92, 8.69, 10.79], "Si68": [10.18, 0.81, 3.57], "Si69": [3.12, 10.66, 1.51], "Si70": [9.83, 4.28, 7.47], "Si71": [10.1, 2.67, 1.21], "Si72": [4.06, 10.4, 3.85], "Si73": [8.49, 4.71, 10.17], "Si74": [4.24, 4.56, 6.29], "Si75": [7.34, 8.14, 6.09], "Si76": [5.95, 3.99, 4.05], "Si77": [0.45, 7.12, 0.78], "Si78": [3.76, 2.05, 8.1], "Si79": [3.02, 5.13, 3.75], "Si80": [7.46, 0.29, 4.84], "Si81": [9.49, 7.61, 9.65], "Si82": [1.08, 3.31, 3.5], "Si83": [1.27, 9.93, 10.63], "Si84": [4.96, 1.43, 6.0], "Si85": [6.85, 9.4, 3.58], "Si86": [3.91, 3.59, 10.72], "Si87": [3.82, 10.33, 7.02], "Si88": [7.53, 2.85, 6.39], "Si89": [4.01, 2.37, 2.79], "Si90": [1.83, 7.37, 9.63], "Si91": [4.12, 6.09, 8.93], "Si92": [8.19, 5.49, 5.26], "Si93": [9.91, 10.19, 8.44], "Si94": [7.82, 0.76, 1.75], "Si95": [9.74, 8.76, 4.12], "Si96": [0.96, 9.08, 2.88], "Si97": [5.79, 8.5, 8.45], "Si98": [8.3, 4.97, 2.28], "Si99": [8.69, 7.56, 1.66], "Si100": [5.88, 3.93, 8.82], "Si101": [3.5, 6.02, 0.91], "Si102": [1.57, 5.78, 7.13], "Si103": [6.31, 3.32, 1.07], "Si104": [1.55, 1.88, 10.25], "Si105": [3.93, 7.98, 2.88], "Si106": [10.0, 7.32, 6.88], "Si107": [7.79, 9.88, 10.4], "Si108": [1.26, 0.34, 7.84], "Si109": [10.73, 6.05, 3.49], "P110": [2.31, 8.95, 9.78]}}, "gap_in_hse06_ev": 4.78, "gap_in_r2scan_ev": 3.81, "levels": [{"charges": "+1/0", "above_valence_edge_in_hse06_ev": 2.05, "below_conduction_edge_in_hse06_ev": 2.73, "above_valence_edge_in_r2scan_ev": 1.28}, {"charges": "0/−1", "above_valence_edge_in_hse06_ev": 1.58, "below_conduction_edge_in_hse06_ev": 3.2, "above_valence_edge_in_r2scan_ev": 1.04}, {"charges": "+1/−1", "above_valence_edge_in_hse06_ev": 1.81, "below_conduction_edge_in_hse06_ev": 2.96, "above_valence_edge_in_r2scan_ev": 1.16}], "vertical_levels": [{"from_charge": "+1", "to_charge": "0", "above_valence_edge_in_hse06_ev": 4.48, "below_conduction_edge_in_hse06_ev": 0.3}, {"from_charge": "0", "to_charge": "+1", "above_valence_edge_in_hse06_ev": -0.05, "below_conduction_edge_in_hse06_ev": 4.82, "notes_on_hse06": ["Here it lies within the valence band."]}, {"from_charge": "0", "to_charge": "−1", "above_valence_edge_in_hse06_ev": 2.71, "below_conduction_edge_in_hse06_ev": 2.07}, {"from_charge": "−1", "to_charge": "0", "above_valence_edge_in_hse06_ev": 0.72, "below_conduction_edge_in_hse06_ev": 4.06}], "u_by_charge_in_hse06_ev": {"0": -0.47}, "states_in_hse06": [{"charge": "+1", "unpaired_electrons": 0, "carriers": "on or beside the defect", "lowest_of_the_charges_tried_at_fermi_levels": "below 1.81 eV", "formation_energy_in_r2scan_ev": 5.18, "correction_included_in_hse06_ev": 0.4, "bonds_of_the_added_P": "N at 1.89, Si at 2.19, Si at 2.31 Å", "new_bonds_between_anions": ["N8–P110 at 1.89 Å"], "unpaired_electrons_tried_in_either_method": [0, 2], "starts": {"HSE06": 1, "r²SCAN": 11}, "largest_force_ev_per_angstrom": 0.041, "relaxed_positions_of_atoms_that_moved_over_0.15_angstrom": {"N5": [0.04, 7.16, 9.94], "N8": [4.27, 7.85, 9.37], "N12": [2.38, 5.94, 8.46], "N13": [0.48, 10.35, 9.28], "O50": [2.15, 10.6, 6.93], "O51": [0.52, 4.38, 7.2], "O63": [4.69, 9.1, 7.19], "Si90": [1.64, 6.99, 9.54], "Si102": [1.54, 5.62, 7.02], "P110": [2.7, 8.85, 9.08]}}, {"charge": "0", "unpaired_electrons": 1, "carriers": "on or beside the defect", "formation_energy_in_r2scan_ev": 6.46, "bonds_of_the_added_P": "Si at 2.20, Si at 2.21, Si at 2.36 Å", "atoms_with_most_spin": [{"atom": "P110", "spin": 0.33}, {"atom": "N8", "spin": 0.32, "from_the_added_atom_angstrom": 2.5, "bonds": "Si at 1.71, Si at 1.74, Si at 1.89 Å"}], "unpaired_electrons_tried_in_either_method": [1], "starts": {"HSE06": 1, "r²SCAN": 12}, "largest_force_ev_per_angstrom": 0.043, "relaxed_positions_of_atoms_that_moved_over_0.15_angstrom": {"N12": [2.43, 6.1, 8.45], "N36": [1.82, 0.27, 0.43], "O45": [4.27, 10.06, 0.73], "O50": [2.15, 10.49, 7.05], "O51": [0.52, 4.44, 7.3], "Si67": [4.76, 8.84, 10.75], "Si90": [1.78, 7.17, 9.57], "P110": [2.81, 9.11, 9.43]}}, {"charge": "−1", "unpaired_electrons": 0, "lowest_of_the_charges_tried_at_fermi_levels": "above 1.81 eV", "formation_energy_in_r2scan_ev": 7.5, "correction_included_in_hse06_ev": 0.17, "bonds_of_the_added_P": "Si at 2.16, Si at 2.19, Si at 2.21 Å", "unpaired_electrons_tried_in_either_method": [0], "starts": {"HSE06": 1, "r²SCAN": 8}, "largest_force_ev_per_angstrom": 0.024, "relaxed_positions_of_atoms_that_moved_over_0.15_angstrom": {"N8": [4.89, 7.42, 9.41], "N12": [2.48, 6.17, 8.46], "N36": [1.81, 0.28, 0.47], "N39": [3.75, 0.73, 2.64], "O45": [4.32, 10.08, 0.8], "O50": [2.14, 10.47, 7.07], "Si67": [4.7, 8.84, 10.7], "Si83": [1.27, 10.06, 10.73], "P110": [2.86, 9.2, 9.54]}}]}